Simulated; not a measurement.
{"formula": "MnPO4·H2O", "space_group": "C2/c", "property": "dielectric response", "method": {"name": "r²SCAN+U (U = 1.7 eV on Mn) finite displacements for the vibrations and the Born charges, by forces and Berry phases, and HSE06 perturbation theory for the electronic permittivity, at 0 K, in its magnetic order", "program": "dft", "known_error": "In our tests of this method on magnetic insulators in which HSE06 gave a value, most of them with a U, the electronic permittivity was typically 5% from the measured one (12 crystals, whose mean errors reached 10%), and the static one typically 7% (15, many measured at room temperature, whose mean errors reached 21%), but no tested crystal was molecular or hydrogen-bonded."}, "notes": ["Perturbation theory here doesn't take r²SCAN with spin, so the electronic permittivity is HSE06's, on the same structure.", "Harmonic stretches of bonds to H lie several per cent above the real ones.", "Any group that turns in the real crystal, and would add to the static permittivity, is held here in one orientation.", "The indices and the reflectance, at normal incidence, hold well below the gap and above the vibrations, and the polarisability is by Clausius and Mossotti's relation. A single permittivity is a mean over directions, and the single index and the reflectance follow from the mean electronic permittivity. The principal indices are listed lowest first, and the birefringence is their spread.", "Tensors have x along a and y in the plane of a and b, and a Born tensor is that of the atom at its site's listed position, with a row for each direction of the field. An element's sites are numbered in the structure's order.", "The listed frequencies are harmonic, at Γ and transverse, with each degenerate set given once. Stability away from Γ wasn't calculated.", "The remaining notes are on the crystal's structure and ground state.", "In our tests on oxides, the gap in r²SCAN with a U missed measured ones by 0.5 eV on average, and was about as often too wide as too narrow.", "r²SCAN+U can choose the wrong magnetic order, or give one to a crystal that really has none."], "structure": {"cell": {"a": 6.864, "b": 7.574, "c": 7.396, "beta": 112.02}, "sites": [["Mn", "4c", 0.25, 0.25, 0], ["H", "8f", 0.088, 0.0238, 0.7033], ["P", "4e", 0, 0.4226, 0.25], ["O", "4e", 0, 0.8999, 0.25], ["O", "8f", 0.0368, 0.306, 0.0969], ["O", "8f", 0.1971, 0.461, 0.8452]], "relaxed_in": "r²SCAN+U (U = 1.7 eV on Mn)", "starting_structure": "a measured one from the Crystallography Open Database"}, "values": {"static_permittivity": 7.27, "electronic_permittivity": 3.15, "ionic_permittivity": 4.12, "refractive_index": 1.77, "principal_refractive_indices": [1.676, 1.788, 1.857], "birefringence": 0.181, "reflectance_below_the_gap": 0.078, "electronic_polarisability_Å3_per_formula_unit": 8.88, "static_permittivity_tensor": [[8.09, 0, -0.07], [0, 6.72, 0], [-0.07, 0, 6.99]], "electronic_permittivity_tensor": [[3.26, 0, -0.29], [0, 3.2, 0], [-0.29, 0, 3.0]], "born_charges_e": [{"site": "Mn", "mean": 3.41, "tensor": [[3.42, -0.74, -0.14], [-0.96, 3.59, -0.1], [-0.69, -0.26, 3.23]]}, {"site": "H", "mean": 0.67, "tensor": [[1.13, -0.35, -0.21], [-0.41, 0.48, 0.13], [-0.22, 0.09, 0.39]]}, {"site": "P", "mean": 4.32, "tensor": [[4.24, 0, -1.41], [0, 4.47, 0], [0.71, 0, 4.24]]}, {"site": "O1", "mean": -1.28, "tensor": [[-1.6, 0, -0.08], [0, -1.0, 0], [-0.09, 0, -1.25]]}, {"site": "O2", "mean": -1.98, "tensor": [[-2.32, 0.88, 1.25], [0.75, -1.76, -0.88], [0.77, -0.72, -1.87]]}, {"site": "O3", "mean": -1.91, "tensor": [[-1.84, 0.44, -0.23], [0.52, -2.26, 0.86], [-0.52, 0.91, -1.63]]}], "infrared_active_frequencies_cm-1": [129, 129, 201, 213, 232, 268, 289, 301, 322, 344, 383, 396, 404, 545, 556, 601, 607, 683, 879, 901, 975, 987, 1027, 1034, 1576, 3309, 3314], "permittivity_that_each_adds": [0.04, 0.0, 0.63, 0.09, 0.19, 0.19, 0.05, 0.01, 0.54, 0.21, 0.0, 0.08, 0.51, 0.12, 0.13, 0.28, 0.0, 0.03, 0.19, 0.01, 0.24, 0.14, 0.3, 0.06, 0.0, 0.01, 0.04], "other_optical_frequencies_cm-1": [90, 127, 158, 234, 255, 257, 276, 297, 355, 375, 499, 550, 569, 578, 679, 924, 948, 966, 991, 1031, 1118, 1563, 3299, 3319], "highest_polar_longitudinal_frequency_cm-1": 3382}, "ground_state": {"method": "r²SCAN+U", "program": "dft", "energy_above_hull_meV_per_atom": 0, "magnetic_order": "antiferromagnetic"}, "notes_on_the_results": {"notes": ["Of the 4.12 that the ions add to the mean permittivity, 0.63 comes from the vibration at 201 cm⁻¹ (kinetic energy 61% Mn and 33% O), 0.54 from that at 322 cm⁻¹ (49% O and 48% Mn) and 0.51 from that at 404 cm⁻¹ (48% O, 40% Mn and 11% P). The polar vibrations' mean frequency, weighted by what each adds and taken over inverse squares, is 327 cm⁻¹. That leaves out those under 201 cm⁻¹, which together add only 0.04.", "The lowest optical vibration's kinetic energy is 87% O and 11% P, and the highest one's 92% H.", "The structure's symmetry forbids piezoelectricity.", "For comparison, the crystal was relaxed again and calculated wholly in PBEsol, with a U of 3.9 eV on Mn. Its volume there is 0.1% larger. Its gap on the k-mesh is then 1.91 eV. That gives a mean electronic permittivity of 3.75 and a static one of 7.84, with the lowest vibration at 97 cm⁻¹. That relaxation, and any run in PBEsol with phonons or Berry phases, count in this record's times, but not in its values."]}, "run_times": {"this_property": ["r²SCAN+U finite-difference Γ-point phonons with their ground state (36 atoms, 48 k-points, spin-polarised): 7.1 min on 16 vCPUs (AMD EPYC).", "r²SCAN+U single point with Berry-phase polarisation, 28 runs (36 atoms, 80 k-points, spin-polarised): 16 to 54 s each on 16 vCPUs (AMD EPYC), summing to 18 min.", "HSE06 single point (36 atoms, 16 k-points, spin-polarised): 3.9 min on 16 vCPUs (AMD EPYC).", "HSE06 DFPT permittivity and Born charges with their ground state (36 atoms, 16 k-points, further k-points of its own for the field's response, spin-polarised): 4.7 min on 32 vCPUs (AMD EPYC).", "PBEsol+U single point, 2 runs (36 atoms, 24 k-points, spin-polarised): 16 to 20 s each on 4 vCPUs (AMD EPYC).", "PBEsol+U single point (36 atoms, 120 k-points, spin-polarised): 18 s on 16 vCPUs (AMD EPYC).", "PBEsol+U search for the lowest filling of the orbitals (36 atoms, 8 k-points, spin-polarised, light settings): 12 s on 4 vCPUs (AMD EPYC).", "PBEsol+U relaxation (36 atoms, 24 k-points, spin-polarised, 8 steps): 16 s on 16 vCPUs (AMD EPYC).", "PBEsol+U single point with band energies, 2 runs (36 atoms, 120 k-points, spin-polarised): 24 s (bands at 35 k-points) and 33 s (bands at 78 k-points) on 16 vCPUs (AMD EPYC).", "PBEsol+U DFPT Γ-point phonons, permittivity and Born charges with their ground state (36 atoms, 48 k-points, further k-points of its own for the field's response, spin-polarised): 2.8 min on 16 vCPUs (AMD EPYC).", "Together these used 11 vCPU-hours."]}}